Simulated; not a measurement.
{"formula": "NdRu4P12", "space_group": "Im-3", "property": "relaxed structure and formation energy", "method": {"name": "r²SCAN", "program": "our DFT code", "known_error": "On compounds of trivalent lanthanides with 4f in the core in our tests, it missed measured volumes by 1.5% and five formation enthalpies by 0.1 eV per atom on average. Its competing phases and elements may have used one too. Put on one zero, their energies agreed within 0.13 meV per atom in nine of ten, but about one magnetic run in fifty ended in another state."}, "notes": ["A learned potential took the relaxation's first steps, and DFT finished it. No distortion of lower symmetry was looked for, except any that an order of spins or orbitals brings, so the crystal may be unstable against one.", "The hull is built from a list of measured and predicted phases of these elements, in the same method. Most of those were relaxed by a learned potential and then loosely by DFT, which in a few left the potential's cell as it was.", "The states at the Fermi level are averaged over about 0.1 eV.", "The formation energy is relative to double hcp Nd, hcp Ru and black P (measured enthalpies usually start from red P or else from white P, which lies higher).", "Our list of phases has no other structure of this formula, so none was compared.", "Nd is calculated as trivalent, with its 4f electrons held in the core, so their moment and levels are left out. Its PAW file is pslibrary's, regenerated with an added f projector that was set by agreement with VASP.", "Holding 4f in the core leaves false steps in formation energy from one lanthanide to the next. The energy above the hull mostly cancels these steps. A frozen 4f shell overstates the lanthanides' contraction. In our r²SCAN tests against measured cells, insulators' volumes were typically 2% too large with Pr or Nd and 1 to 2% too small with Dy to Tm, against 0.5% too large with Y, La or Lu."], "values": {"formation_energy_eV_per_atom": -0.744, "energy_above_hull_meV_per_atom": 16, "band_gap_eV": 0.0, "states_at_fermi_level_per_eV_per_atom": 0.25, "unenhanced_sommerfeld_coefficient_mJ_per_K2_per_mol_of_atoms": 0.59, "density_g_per_cm3": 5.81, "volume_Å3_per_atom": 15.47, "magnetic_order_without_4f_moments": "none", "dimensions_of_bonding": 3, "is_polar": false, "nearest_neighbours_Å": {"P–P": 2.3, "Ru–P": 2.36, "Nd–P": 3.11}, "neighbours": {"Nd": "12 P at 3.11 Å and 8 Ru at 3.50 Å", "Ru": "6 P at 2.36 Å and 2 Nd at 3.50 Å [RuP₆ octahedron, angles 82 to 98°]", "P": "2 P at 2.30 and 2.32 Å, 2 Ru at 2.36 Å and 1 Nd at 3.11 Å"}, "lowest_mixture_of_other_formulas": [{"formula": "RuP3", "space_group": "P-1", "share_of_atoms": 0.706, "formation_energy_eV_per_atom": -0.606, "structure_is_from": "the Materials Project"}, {"formula": "RuP2", "space_group": "Pnnm", "share_of_atoms": 0.176, "formation_energy_eV_per_atom": -0.69, "structure_is_from": "the Materials Project"}, {"formula": "NdP", "space_group": "Fm-3m", "share_of_atoms": 0.118, "formation_energy_eV_per_atom": -1.793, "structure_is_from": "the Materials Project"}], "energy_above_that_mixture_meV_per_atom": 16}, "structure": {"cell": {"a": 8.072}, "sites": [["Nd", "2a", 0, 0, 0], ["Ru", "8c", 0.25, 0.25, 0.25], ["P", "24g", 0, 0.1434, 0.3578]], "relaxed_in": "r²SCAN", "before_relaxation": {"source": "a calculated one from the Materials Project", "space_group": "Im-3", "cell": {"a": 8.066}, "sites": [["Nd", "2a", 0, 0, 0], ["Ru", "8c", 0.25, 0.25, 0.25], ["P", "24g", 0, 0.1432, 0.3582]]}}, "measured": ["The measured magnetic order is ferromagnetic, at low temperature (quoted by Ho et al., arXiv:cond-mat/0412713, 2004). The calculation holds the 4f electrons of Nd in the core, and so leaves out their moments.", "The measured Curie temperature is 1.6 K (quoted by Ho et al., arXiv:cond-mat/0412713, 2004). The calculation holds the 4f electrons of Nd in the core, and so leaves out their moments.", "A real order can be non-collinear, or repeat over a longer distance than any of the few arrangements that are calculated."], "notes_on_the_results": {"notes": ["The relaxed crystal is itself among the listed phases, one from the Materials Project, and the Materials Project or the COD lists a sample in its space group.", "No moments survive from a start with parallel spins."]}, "run_times": {"relaxation_and_ground_state": ["The learned potential PET-OMat, first guess at the structure, which DFT may not use (17 atoms): 7 s on 4 vCPUs (AMD EPYC).", "Our DFT code, r²SCAN single point, 4 runs (17 atoms): from 7 s (5×5×5 k-mesh, light settings) to 13 s (7×7×7 k-mesh) on 4 vCPUs (AMD EPYC), summing to 39 s.", "Our DFT code, r²SCAN relaxation (17 atoms, 6×6×6 k-mesh, 5 steps): 7 s on 16 vCPUs (AMD EPYC).", "Our DFT code, r²SCAN single point with band energies (17 atoms, 6×6×6 k-mesh, bands at 57 k-points): 8 s on 16 vCPUs (AMD EPYC).", "Together these used 7.1 vCPU-minutes."]}}